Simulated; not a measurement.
{"formula": "Bi3AsSe3", "space_group": "P2_1/m", "property": "infrared spectrum", "method": {"name": "r²SCAN+rVV10, from the harmonic vibrations at Γ and the Born charges, with the response to a field in r²SCAN", "program": "dft", "known_error": "In our tests of r²SCAN on 200 measured infrared and Raman lines of 41 crystals, half of the frequencies were within 1.6% and nine in ten within 7%, soft ones worst, but no intensity was compared with a measurement."}, "notes": ["By symmetry, the optical modes are 14Ag + 7Bg, seen in Raman spectra alone; and 6Au + 12Bu, seen in infrared spectra alone.", "Only a few kinds of bond are examined in naming a mode's motion, so it may also stretch others.", "The lines are at their harmonic, transverse frequencies. Stability away from Γ wasn't calculated. Intensities are areas, averaged over directions and for a mole of the formula as it's written. A relative one has the largest as 100, and is null where symmetry forbids the line. Brackets give the direction of the field that is absorbed. Only the main shares of the kinetic energy are given.", "The remaining notes are on the crystal's structure and ground state.", "Without spin–orbit coupling, the gap in r²SCAN+rVV10 of a compound of Pb, Bi or Po can be far wider than the real one, as it is in PbTe and Bi₂Te₃.", "With spin–orbit coupling a gap in r²SCAN+rVV10 is usually too narrow, so it needn't be nearer the real one than the gap without."], "caution": "Some of these results are doubtful; see the notes after them.", "structure": {"cell": {"a": 8.431, "b": 4.177, "c": 11.841, "beta": 93.71}, "sites": [["Bi", "2e", 0.1283, 0.25, 0.3645], ["Bi", "2e", 0.1584, 0.25, 0.881], ["Bi", "2e", 0.6295, 0.25, 0.3508], ["As", "2e", 0.1361, 0.25, 0.6317], ["Se", "2e", 0.0947, 0.25, 0.1315], ["Se", "2e", 0.6019, 0.25, 0.1188], ["Se", "2e", 0.6404, 0.25, 0.6198]], "relaxed_in": "r²SCAN+rVV10", "starting_structure": "a calculated one from the Alexandria database"}, "values": {"infrared_active_lines": 18, "strongest_line_cm-1": 7, "its_intensity_km_per_mol": 2470, "total_intensity_km_per_mol": 7275, "highest_polar_longitudinal_frequency_cm-1": 181, "lines": [{"frequency_cm-1": 7, "symmetry": "Au (∥ b)", "relative_intensity": 100, "raman_active": false, "kinetic_energy": "Bi 53%, Se 31%, As 16%", "motion": "stretches Bi–Se and Bi–As"}, {"frequency_cm-1": 18, "symmetry": "Ag", "relative_intensity": null, "raman_active": true, "kinetic_energy": "Bi 70%, Se 28%"}, {"frequency_cm-1": 22, "symmetry": "Bg", "relative_intensity": null, "raman_active": true, "kinetic_energy": "Bi 87%"}, {"frequency_cm-1": 30, "symmetry": "Bu (⊥ b)", "relative_intensity": 2, "raman_active": false, "kinetic_energy": "Bi 71%, Se 24%"}, {"frequency_cm-1": 31, "symmetry": "Bg", "relative_intensity": null, "raman_active": true, "kinetic_energy": "Bi 83%, Se 16%"}, {"frequency_cm-1": 34, "symmetry": "Ag", "relative_intensity": null, "raman_active": true, "kinetic_energy": "Bi 77%, Se 15%"}, {"frequency_cm-1": 43, "symmetry": "Ag", "relative_intensity": null, "raman_active": true, "kinetic_energy": "Bi 79%, Se 17%"}, {"frequency_cm-1": 44, "symmetry": "Au (∥ b)", "relative_intensity": 22, "raman_active": false, "kinetic_energy": "Bi 66%, Se 22%"}, {"frequency_cm-1": 53, "symmetry": "Ag", "relative_intensity": null, "raman_active": true, "kinetic_energy": "Bi 81%, Se 17%"}, {"frequency_cm-1": 56, "symmetry": "Bu (⊥ b)", "relative_intensity": 19, "raman_active": false, "kinetic_energy": "Bi 78%, Se 20%"}, {"frequency_cm-1": 64, "symmetry": "Bg", "relative_intensity": null, "raman_active": true, "kinetic_energy": "Bi 84%"}, {"frequency_cm-1": 69, "symmetry": "Au (∥ b)", "relative_intensity": 7, "raman_active": false, "kinetic_energy": "Bi 88%"}, {"frequency_cm-1": 69, "symmetry": "Bu (⊥ b)", "relative_intensity": 57, "raman_active": false, "kinetic_energy": "Bi 47%, Se 37%, As 15%", "motion": "stretches Bi–Se"}, {"frequency_cm-1": 71, "symmetry": "Bg", "relative_intensity": null, "raman_active": true, "kinetic_energy": "Se 62%, Bi 26%", "motion": "stretches Bi–Se"}, {"frequency_cm-1": 75, "symmetry": "Ag", "relative_intensity": null, "raman_active": true, "kinetic_energy": "Bi 76%, Se 23%"}, {"frequency_cm-1": 77, "symmetry": "Au (∥ b)", "relative_intensity": 1, "raman_active": false, "kinetic_energy": "Se 76%, Bi 19%", "motion": "stretches Bi–Se"}, {"frequency_cm-1": 78, "symmetry": "Bu (⊥ b)", "relative_intensity": 8, "raman_active": false, "kinetic_energy": "Se 37%, Bi 37%, As 26%", "motion": "stretches Bi–As and Bi–Se"}, {"frequency_cm-1": 80, "symmetry": "Bg", "relative_intensity": null, "raman_active": true, "kinetic_energy": "Se 74%", "motion": "stretches Bi–Se"}, {"frequency_cm-1": 83, "symmetry": "Ag", "relative_intensity": null, "raman_active": true, "kinetic_energy": "Se 80%, Bi 19%", "motion": "stretches Bi–Se"}, {"frequency_cm-1": 85, "symmetry": "Bu (⊥ b)", "relative_intensity": 57, "raman_active": false, "kinetic_energy": "Se 47%, As 35%, Bi 17%", "motion": "stretches Bi–Se and Bi–As"}, {"frequency_cm-1": 92, "symmetry": "Ag", "relative_intensity": null, "raman_active": true, "kinetic_energy": "Se 52%, Bi 33%, As 15%", "motion": "stretches Bi–Se"}, {"frequency_cm-1": 98, "symmetry": "Bu (⊥ b)", "relative_intensity": 1, "raman_active": false, "kinetic_energy": "Se 50%, Bi 49%"}, {"frequency_cm-1": 104, "symmetry": "Ag", "relative_intensity": null, "raman_active": true, "kinetic_energy": "Bi 49%, As 29%, Se 22%", "motion": "stretches Bi–As and Bi–Se"}, {"frequency_cm-1": 108, "symmetry": "Bu (⊥ b)", "relative_intensity": 1, "raman_active": false, "kinetic_energy": "Bi 81%, Se 17%"}, {"frequency_cm-1": 113, "symmetry": "Ag", "relative_intensity": null, "raman_active": true, "kinetic_energy": "As 56%, Bi 23%, Se 21%", "motion": "stretches Bi–As"}, {"frequency_cm-1": 121, "symmetry": "Au (∥ b)", "relative_intensity": 0, "raman_active": false, "kinetic_energy": "Se 98%", "motion": "stretches Bi–Se"}, {"frequency_cm-1": 124, "symmetry": "Bg", "relative_intensity": null, "raman_active": true, "kinetic_energy": "Se 99%", "motion": "stretches Bi–Se"}, {"frequency_cm-1": 128, "symmetry": "Bu (⊥ b)", "relative_intensity": 6, "raman_active": false, "kinetic_energy": "Se 64%, Bi 36%", "motion": "stretches Bi–Se"}, {"frequency_cm-1": 134, "symmetry": "Ag", "relative_intensity": null, "raman_active": true, "kinetic_energy": "Se 57%, Bi 35%", "motion": "stretches Bi–Se"}, {"frequency_cm-1": 140, "symmetry": "Ag", "relative_intensity": null, "raman_active": true, "kinetic_energy": "Se 92%", "motion": "stretches Bi–Se"}, {"frequency_cm-1": 142, "symmetry": "Bu (⊥ b)", "relative_intensity": 4, "raman_active": false, "kinetic_energy": "Se 91%", "motion": "stretches Bi–Se"}, {"frequency_cm-1": 154, "symmetry": "Au (∥ b)", "relative_intensity": 0, "raman_active": false, "kinetic_energy": "As 58%, Se 36%", "motion": "stretches Bi–As"}, {"frequency_cm-1": 156, "symmetry": "Bg", "relative_intensity": null, "raman_active": true, "kinetic_energy": "As 59%, Se 36%", "motion": "stretches Bi–As"}, {"frequency_cm-1": 161, "symmetry": "Bu (⊥ b)", "relative_intensity": 7, "raman_active": false, "kinetic_energy": "Se 54%, As 37%", "motion": "stretches Bi–Se and Bi–As"}, {"frequency_cm-1": 169, "symmetry": "Ag", "relative_intensity": null, "raman_active": true, "kinetic_energy": "Se 46%, As 35%, Bi 19%"}, {"frequency_cm-1": 170, "symmetry": "Bu (⊥ b)", "relative_intensity": 2, "raman_active": false, "kinetic_energy": "As 51%, Se 39%", "motion": "stretches Bi–As and Bi–Se"}, {"frequency_cm-1": 172, "symmetry": "Bu (⊥ b)", "relative_intensity": 0, "raman_active": false, "kinetic_energy": "Se 69%, Bi 26%", "motion": "stretches Bi–Se"}, {"frequency_cm-1": 178, "symmetry": "Ag", "relative_intensity": null, "raman_active": true, "kinetic_energy": "Se 70%, Bi 24%", "motion": "stretches Bi–Se"}, {"frequency_cm-1": 180, "symmetry": "Ag", "relative_intensity": null, "raman_active": true, "kinetic_energy": "Se 59%, As 30%", "motion": "stretches Bi–Se"}]}, "ground_state": {"method": "r²SCAN+rVV10", "program": "dft", "energy_above_hull_meV_per_atom": 59, "magnetic_order": "none"}, "notes_on_the_results": {"notes": ["The Born charges, as means over directions and each element's atoms, are 6.74 for Bi, −6.77 for As and −4.48 for Se. A line's dipole needn't follow from the mean Born charges, since their principal values run from 2.04 to 10.35 for Bi and from −9.55 to −1.43 for Se.", "The polar mode at 7 cm⁻¹ is so soft that a small error in the forces would move it far.", "The lowest vibration at Γ, at 7 cm⁻¹, is too near zero to tell whether the crystal would distort.", "Spin–orbit coupling closes the gap in r²SCAN+rVV10, so these values, which leave it out, may be far off."]}, "run_times": {"this_property": ["r²SCAN+rVV10 finite-difference Γ-point phonons with their ground state, 2 runs (14 atoms): 15 s (100 k-points) and 39 s (378 k-points) on one H100 GPU.", "r²SCAN DFPT permittivity and Born charges with their ground state (14 atoms, 100 k-points, 800-point k-mesh for the density and further k-points of its own for the field's response): 15 s on one H100 GPU.", "Together these used 70 s of an H100."]}}